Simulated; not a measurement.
{"material": "amorphous SiO₂/largely crystalline HfO₂ with an oxide layer of 75% Tb and 25% Y", "family": "dipole layers between amorphous silica and largely crystalline hafnia", "design": {"dopant": "Tb", "codopant": "Y", "share": 25}, "added_cations_1e14_per_cm2": {"Tb": 5.44, "Y": 1.81}, "method": "Learned potentials made this structure. NEP89 quenched the two films, and PET-MAD relaxed them, and then, with every mass set to 25 u, melted the middle of the stack at 5000 K, held it at 3200 K for 4.5 ps, cooled it to 1400 K in 9 ps and then to 100 K, and relaxed it. r²SCAN in our DFT code at 500 eV (PAW, Γ point, dipole correction) then relaxed it for up to 12 steps, towards 0.12 eV/Å. Atoms tagged 0 stayed where the potentials put them, and those tagged 2 moved as one body. The undoped stacks' and crystalline oxides' values were calculated beforehand in our DFT code, with the same PAW files. A threshold shift is the vacuum step of a blank, which is the same stack with a layer of HfO₂, less this stack's. The learned potential is poor for open 4f shells, so it melted Y in place of Tb, and only the DFT relaxation tells the two apart. There Tb is trivalent, with its 4f electrons held in the core, so their levels are left out of the gap.", "check_against_measurements": "This method missed its check: for six elements, differences between mean shifts were 0.32 V off, where 0.25 was allowed and predicting no change gives 0.44. That supports a large change's direction, and not its size. The other quantities are unchecked. No measured shift was compared for Tb. Measured with Y alone, in other stacks: −0.14 V for 0.1 nm of its oxide, and −0.22 V for 0.7 nm (Zheng et al., IEEE Transactions on Electron Devices, 2022).", "limits": "There is no silicon channel, gate metal or fixed charge, and the layer was put at the interface by hand. The potentials have no explicit long-range electrostatics. PET-MAD's energies favour large dipoles more than r²SCAN's do, so it probably exaggerates differences between layers. The slab's free faces can set its gap. The melt's height is fixed by an assumed volume for each oxide, which the added thickness mostly repeats.", "note": "This is one small glass. Its step scatters from glass to glass by 0.6 to 1.2 V, depending on the layer, so only the mean of many is a prediction. A state's shares are as our DFT code divides it among the atoms, and another division would give other shares.", "caution": "Some of these results are doubtful; see the notes after them.", "zero_of_the_shifts": "The blank only adds HfO₂ to HfO₂, which should shift nothing, yet its vacuum step lies 0.26 ± 0.05 V from that of the stack with no layer, for an unknown cause. So the zero of these shifts is unsure by about that much, and those from the blank were mostly more negative than the measured ones.", "threshold_shift_of_all_cells_V": {"mean": -0.45, "standard_error": 0.07, "cells": 126, "mean_from_the_stack_with_no_layer": -0.193}, "r2SCAN": {"vacuum_step_hafnia_less_silica_eV": -1.76, "slab_gap_eV": 4.21, "highest_filled_state_shares": {"Si": 0.02, "O": 0.96, "Hf": 0.0, "Tb": 0.01, "Y": 0.01}, "lowest_empty_state_shares": {"Si": 0.02, "O": 0.57, "Hf": 0.12, "Tb": 0.25, "Y": 0.04}, "threshold_shift_V": 0.28, "largest_force_left_eV_per_angstrom": 0.084, "dopants": {"Tb": {"effective_coordination_number": 5.02, "oxygen_bond_angstrom": 2.259, "share_of_its_oxygens_on_Si": 0.52, "share_of_its_oxygens_on_Hf": 0.56}, "Y": {"effective_coordination_number": 4.89, "oxygen_bond_angstrom": 2.229, "share_of_its_oxygens_on_Si": 0.36, "share_of_its_oxygens_on_Hf": 0.64}}, "Si_O_Si_bridges": 41, "oxygens_on_one_Si": 14, "O_O_bonds": 0}, "structure_from_the_learned_potentials": {"cell_angstrom": [10.5, 10.5, 29.0], "elements": "Si O Si O O O O O O Si O O Si O O O Si O O O Si O O O Si O O O O O Si O Si Si Si Si Si Si O O O O O Si Si O O O Si O O Si O Si Si O O Si O Si O O O O Si O O O O O Si O O Hf O O O O O O O O Hf Hf O Hf O O Hf O O O O O O O O O Hf Hf Hf Hf Hf Hf Hf O Hf O O O O O Hf Hf Hf Hf O O O Hf O O O Hf O O O Hf O O O O O Hf Hf O O O O Hf O Hf O O O O O Tb Tb O Tb O O O Tb O O Y O Tb Tb O O Y", "tags": "00101001100001000111111100000101000011100011011011010110011001000110111021122122111211212121211222121211122111121121221122221122221212211212122111111111111111111111", "positions_angstrom": [[4.132, 8.754, 5.793], [2.688, 8.373, 5.091], [1.497, 0.963, 12.304], [7.721, 10.191, 6.154], [8.281, 8.403, 12.316], [3.812, 10.216, 6.401], [1.936, 1.716, 5.912], [4.269, 2.5, 10.131], [0.817, 10.038, 12.641], [5.612, 3.394, 6.505], [0.353, 2.418, 8.001], [10.269, 0.332, 6.507], [8.254, 7.881, 8.328], [9.503, 2.806, 10.152], [8.756, 3.938, 7.764], [3.432, 5.638, 8.211], [9.342, 2.672, 8.595], [2.208, 1.102, 10.849], [0.701, 4.298, 11.418], [6.786, 2.837, 10.538], [4.06, 8.782, 10.865], [5.298, 4.999, 10.272], [7.88, 0.964, 12.183], [1.359, 6.167, 9.711], [0.407, 1.832, 6.463], [3.043, 1.366, 8.181], [9.001, 9.326, 8.311], [4.945, 4.82, 6.082], [0.233, 7.231, 5.413], [1.743, 6.532, 12.321], [9.237, 6.753, 5.851], [3.158, 8.001, 9.761], [8.638, 3.799, 6.137], [2.546, 6.866, 8.836], [3.883, 5.871, 6.656], [1.753, 7.31, 5.938], [0.768, 5.907, 11.184], [7.32, 2.435, 12.046], [3.446, 9.02, 12.322], [9.83, 2.774, 5.636], [2.514, 5.866, 5.761], [5.71, 3.415, 8.109], [0.666, 4.558, 14.098], [9.869, 4.649, 15.0], [7.04, 8.724, 5.935], [8.406, 2.851, 18.158], [2.427, 1.409, 13.585], [8.46, 1.379, 8.117], [5.521, 3.458, 9.739], [0.183, 1.937, 12.366], [4.424, 7.41, 6.681], [8.318, 7.151, 11.368], [5.634, 8.903, 5.131], [5.549, 6.105, 11.45], [10.023, 3.209, 11.619], [9.16, 6.843, 7.474], [8.917, 5.226, 5.423], [3.465, 1.132, 9.78], [7.947, 7.393, 9.807], [3.354, 1.25, 6.612], [6.888, 8.104, 7.457], [9.765, 6.436, 11.37], [7.098, 3.296, 5.84], [4.581, 2.198, 6.101], [8.854, 0.055, 7.267], [4.316, 10.252, 10.106], [3.111, 3.103, 17.944], [1.863, 7.658, 7.558], [4.886, 5.588, 12.84], [7.168, 6.049, 11.882], [2.605, 1.845, 15.154], [8.114, 7.74, 5.188], [9.173, 1.591, 23.854], [4.071, 3.225, 19.783], [8.146, 5.103, 20.24], [6.364, 1.589, 23.905], [9.174, 5.094, 23.852], [7.98, 8.582, 20.195], [1.434, 3.34, 22.093], [3.929, 8.59, 23.856], [4.053, 1.238, 15.701], [10.342, 8.441, 14.788], [1.531, 8.732, 18.572], [10.468, 10.338, 23.481], [8.168, 0.181, 15.176], [1.529, 1.535, 18.386], [3.924, 1.596, 23.85], [3.225, 5.097, 20.085], [7.801, 1.591, 22.382], [2.753, 1.637, 20.155], [3.965, 6.839, 21.896], [2.839, 10.314, 18.261], [9.18, 8.592, 23.855], [0.281, 10.373, 18.09], [6.482, 1.995, 16.569], [3.921, 5.094, 23.856], [6.363, 5.089, 23.906], [3.959, 3.347, 21.896], [6.725, 8.635, 18.432], [5.218, 6.84, 23.481], [9.615, 7.241, 16.153], [2.553, 5.092, 22.38], [9.523, 3.407, 19.693], [9.184, 6.802, 19.76], [4.179, 6.98, 19.777], [6.684, 3.341, 22.092], [10.471, 6.84, 23.477], [5.569, 3.47, 18.466], [8.077, 10.483, 18.202], [5.302, 1.577, 20.143], [5.327, 8.711, 19.979], [9.21, 3.339, 21.898], [4.8, 3.138, 16.558], [6.783, 1.685, 18.704], [7.801, 5.091, 22.381], [4.21, 10.38, 19.761], [9.213, 10.339, 21.897], [1.114, 5.091, 23.903], [0.094, 5.353, 19.559], [9.418, 10.354, 19.746], [1.114, 1.59, 23.909], [6.37, 8.592, 23.907], [6.687, 10.34, 22.089], [5.213, 3.341, 23.479], [5.684, 6.766, 18.474], [6.043, 8.5, 16.4], [6.689, 6.842, 22.095], [5.221, 10.339, 23.48], [1.437, 10.341, 22.093], [3.964, 10.337, 21.898], [8.426, 7.439, 17.856], [9.214, 6.842, 21.895], [0.651, 7.399, 17.414], [2.556, 8.592, 22.382], [2.55, 1.591, 22.382], [8.054, 1.564, 20.312], [8.6, 3.565, 12.352], [1.44, 6.842, 22.087], [3.052, 7.062, 18.092], [10.464, 3.339, 23.482], [3.082, 3.433, 15.234], [7.806, 8.591, 22.383], [1.12, 8.589, 23.904], [0.03, 8.519, 19.892], [5.595, 10.473, 18.152], [1.342, 1.5, 16.126], [2.799, 8.57, 20.236], [1.849, 8.298, 13.605], [4.667, 6.834, 16.441], [5.278, 7.654, 11.025], [6.913, 4.76, 13.92], [10.368, 5.311, 16.428], [2.996, 6.851, 14.963], [0.462, 3.227, 18.144], [2.784, 5.078, 13.751], [8.759, 5.895, 14.711], [8.948, 3.336, 15.146], [9.117, 10.07, 13.264], [0.076, 1.561, 19.939], [9.202, 1.647, 16.422], [6.042, 0.081, 15.701], [5.433, 4.852, 15.719], [6.277, 2.891, 13.195], [1.469, 5.19, 17.933]]}, "structure_after_r2SCAN": {"cell_angstrom": [10.5, 10.5, 29.0], "elements": "Si O Si O O O O O O Si O O Si O O O Si O O O Si O O O Si O O O O O Si O Si Si Si Si Si Si O O O O O Si Si O O O Si O O Si O Si Si O O Si O Si O O O O Si O O O O O Si O O Hf O O O O O O O O Hf Hf O Hf O O Hf O O O O O O O O O Hf Hf Hf Hf Hf Hf Hf O Hf O O O O O Hf Hf Hf Hf O O O Hf O O O Hf O O O Hf O O O O O Hf Hf O O O O Hf O Hf O O O O O Tb Tb O Tb O O O Tb O O Y O Tb Tb O O Y", "tags": "00101001100001000111111100000101000011100011011011010110011001000110111021122122111211212121211222121211122111121121221122221122221212211212122111111111111111111111", "positions_angstrom": [[4.132, 8.754, 5.793], [2.688, 8.373, 5.091], [1.557, 1.055, 12.198], [7.721, 10.191, 6.154], [8.264, 8.487, 12.282], [3.812, 10.216, 6.401], [1.936, 1.716, 5.912], [4.289, 2.544, 10.13], [0.939, 10.103, 12.48], [5.612, 3.394, 6.505], [0.353, 2.418, 8.001], [10.269, 0.332, 6.507], [8.254, 7.881, 8.328], [9.476, 2.758, 10.152], [8.756, 3.938, 7.764], [3.432, 5.638, 8.211], [9.342, 2.672, 8.595], [2.215, 1.184, 10.739], [0.648, 4.342, 11.316], [6.783, 2.902, 10.544], [4.149, 8.814, 10.782], [5.353, 5.064, 10.19], [7.841, 0.958, 12.078], [1.318, 6.188, 9.644], [0.407, 1.832, 6.463], [3.043, 1.366, 8.181], [9.001, 9.326, 8.311], [4.945, 4.82, 6.082], [0.233, 7.231, 5.413], [1.812, 6.582, 12.19], [9.237, 6.753, 5.851], [3.182, 7.986, 9.77], [8.638, 3.799, 6.137], [2.546, 6.866, 8.836], [3.883, 5.871, 6.656], [1.753, 7.31, 5.938], [0.769, 5.949, 11.127], [7.311, 2.438, 12.021], [3.598, 9.075, 12.254], [9.83, 2.774, 5.636], [2.514, 5.866, 5.761], [5.71, 3.415, 8.109], [0.798, 4.602, 13.928], [10.028, 4.81, 14.842], [7.04, 8.724, 5.935], [8.682, 3.107, 17.87], [2.537, 1.548, 13.406], [8.46, 1.379, 8.117], [5.534, 3.502, 9.719], [0.195, 1.966, 12.332], [4.424, 7.41, 6.681], [8.356, 7.222, 11.36], [5.634, 8.903, 5.131], [5.641, 6.164, 11.357], [10.017, 3.231, 11.58], [9.16, 6.843, 7.474], [8.917, 5.226, 5.423], [3.506, 1.174, 9.74], [7.971, 7.4, 9.803], [3.354, 1.25, 6.612], [6.888, 8.104, 7.457], [9.822, 6.565, 11.395], [7.098, 3.296, 5.84], [4.581, 2.198, 6.101], [8.854, 0.055, 7.267], [4.35, 10.286, 10.024], [3.364, 3.353, 17.69], [1.863, 7.658, 7.558], [4.984, 5.656, 12.738], [7.246, 6.082, 11.833], [2.783, 2.008, 14.952], [8.114, 7.74, 5.188], [9.439, 1.91, 23.555], [4.342, 3.532, 19.497], [8.402, 5.415, 19.942], [6.63, 1.908, 23.605], [9.44, 5.412, 23.552], [8.225, 8.91, 19.896], [1.7, 3.659, 21.793], [4.195, 8.909, 23.556], [4.22, 1.401, 15.475], [10.453, 8.62, 14.572], [1.746, 9.031, 18.283], [10.734, 10.657, 23.181], [8.441, 0.4, 14.942], [1.767, 1.842, 18.169], [4.19, 1.915, 23.551], [3.467, 5.409, 19.768], [8.067, 1.91, 22.082], [3.015, 1.947, 19.89], [4.231, 7.158, 21.596], [3.058, 10.617, 17.99], [9.446, 8.911, 23.555], [0.498, 10.683, 17.825], [6.672, 2.243, 16.293], [4.187, 5.412, 23.556], [6.629, 5.408, 23.606], [4.225, 3.666, 21.596], [6.939, 8.945, 18.138], [5.484, 7.159, 23.182], [9.76, 7.422, 15.931], [2.819, 5.41, 22.08], [9.772, 3.722, 19.395], [9.445, 7.114, 19.47], [4.399, 7.298, 19.475], [6.95, 3.66, 21.792], [10.737, 7.159, 23.177], [5.825, 3.766, 18.176], [8.326, 10.782, 17.896], [5.555, 1.879, 19.849], [5.566, 9.012, 19.694], [9.476, 3.658, 21.598], [4.988, 3.346, 16.308], [7.027, 1.981, 18.398], [8.067, 5.41, 22.081], [4.458, 10.686, 19.461], [9.479, 10.658, 21.598], [1.38, 5.41, 23.603], [0.352, 5.683, 19.288], [9.646, 10.658, 19.466], [1.38, 1.908, 23.609], [6.636, 8.911, 23.607], [6.953, 10.658, 21.79], [5.479, 3.66, 23.179], [5.894, 7.072, 18.175], [6.265, 8.804, 16.102], [6.955, 7.161, 21.795], [5.487, 10.658, 23.18], [1.703, 10.66, 21.793], [4.23, 10.656, 21.599], [8.604, 7.702, 17.598], [9.48, 7.161, 21.595], [0.813, 7.673, 17.179], [2.822, 8.91, 22.082], [2.816, 1.91, 22.082], [8.296, 1.86, 20.016], [8.599, 3.569, 12.316], [1.706, 7.161, 21.788], [3.274, 7.402, 17.79], [10.73, 3.658, 23.182], [3.26, 3.583, 15.03], [8.072, 8.91, 22.083], [1.387, 8.908, 23.605], [0.274, 8.835, 19.623], [5.832, 10.761, 17.872], [1.511, 1.731, 15.922], [3.034, 8.884, 19.938], [1.948, 8.36, 13.462], [4.898, 7.102, 16.146], [5.383, 7.708, 10.915], [7.109, 4.804, 13.834], [10.572, 5.537, 16.217], [3.079, 6.941, 14.833], [0.753, 3.558, 17.927], [2.933, 5.185, 13.58], [8.935, 6.056, 14.507], [9.064, 3.541, 15.025], [9.256, 10.167, 13.066], [0.322, 1.863, 19.681], [9.528, 1.765, 16.214], [6.278, 0.371, 15.305], [5.6, 5.074, 15.521], [6.336, 2.862, 13.245], [1.732, 5.519, 17.662]]}, "notes_on_the_results": {"known_limit": "Where our DFT code holds a lanthanide's 4f shell in the core, it uses pslibrary's PAW files with an added f projector. That projector was set by agreement with VASP, so a repeat in VASP isn't wholly independent. "}, "run_times": ["melt and quench of 2 cells with the learned potential PET-MAD, 64 runs (164 atoms): 2,499 to 4,549 s each on 4 vCPUs (AMD EPYC, Intel Xeon).", "r²SCAN relaxation in our DFT code, 127 runs (164 atoms): 147 to 1,082 s each on 16 vCPUs (AMD EPYC, Intel Xeon).", "HSE06 single point in our DFT code, 4 runs (164 atoms): 562 to 1,181 s each on 16 vCPUs (AMD EPYC, Intel Xeon)."]}